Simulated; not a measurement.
{"material": "Na(110) on TiSi₂(111) (C54 structure)", "family": "metal films on silicides and a germanide", "design": {"metal": "Na(110)", "substrate": "TiSi2(111)"}, "interface": "Na(110) on TiSi₂(111) (C54 structure)", "metal_structure": "bcc", "model": "A clean film on a clean face, at 0 K. It is strained to a common cell with at least six of its atoms to a layer, and never to a smaller one or a multiple of that, even where the two lattices match, so it usually meets the face at many different sites. The work of adhesion is the work to part them, or twice the metal's surface energy if that is less. The contact angle follows from it by the Young–Dupré equation.", "method": "r²SCAN+rVV10 with PAW at 450 eV, in the DFT code. The learned potential PET-MAD searched for the face's reconstruction and the film's placing, and DFT relaxed the lowest that it found, with the ceramic's lower half held and the film's outer layers rigid. There is no dipole correction. Each material's crystal and surface energy, and an insulator's band edges, were calculated once beforehand, and aren't among this design's timed runs.", "check_against_measurements": {"summary": "No measurement of wetting was found for these crystals, so the values are unchecked. On insulating oxides and halides, the same method's changes were 0.73 J/m² off, against 0.84 for predicting none.", "properties": {}}, "caution": "Some of these results are doubtful; see the notes after them.", "work_of_adhesion_J_per_m2": 0.53, "work_to_part_J_per_m2": 1.19, "work_to_part_before_sides_relax_J_per_m2": 1.3, "work_to_part_by_PET_MAD_J_per_m2": 1.01, "given_back_as_sides_relax_J_per_m2": {"film": 0.1, "ceramic": 0.02}, "contact_angle_degrees": 0, "metal_surface_energy_J_per_m2": 0.26, "ceramic_surface_energy_mean_of_both_faces_J_per_m2": 1.87, "first_layer_above_highest_ceramic_atom_angstrom": 1.89, "first_layer_to_nearest_ceramic_atom": {"Na–Si": {"least_angstrom": 2.89, "mean_angstrom": 2.99, "film_atoms": 9, "film_atoms_near_the_least": 9, "near_means_within_angstrom": 0.35}, "Na–Ti": {"least_angstrom": 3.13, "mean_angstrom": 3.43, "film_atoms": 9, "film_atoms_near_the_least": 5, "near_means_within_angstrom": 0.35}}, "in_the_top_angstrom_of_a_cell_of_the_bare_face": "2 Si and 1 Ti", "area_angstrom2": 112.3, "film_principal_strains": [0.0129, -0.0168], "angle_as_laid_between_film_shortest_in_plane_bond_and_face_shortest_repeat_degrees": 17.1, "k_mesh": [4, 2, 1], "crystals": ["TiSi₂ is indexed in Fddd, with a = 4.771 Å, b = 8.210 Å, c = 8.514 Å, as DFT relaxed it. It started from the Crystallography Open Database's entry 1532210, which PET-MAD relaxed first."], "structure_relaxed_by_PET_MAD": {"cell_angstrom": [[-3.549, 4.73, 0.0], [-16.64, -9.46, 0.0], [0.0, 0.0, 32.316]], "elements": ["Si", "Si", "Si", "Si", "Si", "Si", "Si", "Si", "Si", "Si", "Ti", "Ti", "Ti", "Ti", "Ti", "Ti", "Ti", "Ti", "Ti", "Ti", "Si", "Si", "Si", "Si", "Si", "Si", "Si", "Si", "Si", "Si", "Si", "Si", "Si", "Si", "Si", "Si", "Si", "Si", "Si", "Si", "Ti", "Ti", "Ti", "Ti", "Ti", "Ti", "Ti", "Ti", "Ti", "Ti", "Si", "Si", "Si", "Si", "Si", "Si", "Si", "Si", "Si", "Si", "Si", "Si", "Si", "Si", "Si", "Si", "Si", "Si", "Si", "Si", "Ti", "Ti", "Ti", "Ti", "Ti", "Ti", "Ti", "Ti", "Ti", "Ti", "Si", "Si", "Si", "Si", "Si", "Si", "Si", "Si", "Si", "Si", "Na", "Na", "Na", "Na", "Na", "Na", "Na", "Na", "Na", "Na", "Na", "Na", "Na", "Na", "Na", "Na", "Na", "Na", "Na", "Na", "Na", "Na", "Na", "Na", "Na", "Na", "Na", "Na", "Na", "Na", "Na", "Na", "Na", "Na", "Na", "Na"], "positions_angstrom": [[-14.365, -2.09, 5.5], [-9.618, -2.09, 5.5], [-4.87, -2.09, 5.5], [-3.672, 2.64, 5.5], [-15.564, -6.82, 5.5], [-13.086, -4.016, 6.138], [-8.339, -4.016, 6.138], [-7.14, 0.714, 6.138], [-2.392, 0.714, 6.138], [-17.834, -4.016, 6.138], [-11.929, -1.746, 6.47], [-7.182, -1.746, 6.47], [-5.983, 2.984, 6.47], [-17.876, -6.477, 6.47], [-13.128, -6.477, 6.47], [-10.757, -4.522, 7.251], [-9.558, 0.208, 7.251], [-4.811, 0.208, 7.251], [-16.703, -9.253, 7.251], [-15.505, -4.522, 7.251], [-14.299, -2.315, 7.841], [-9.552, -2.315, 7.841], [-4.804, -2.315, 7.841], [-3.605, 2.415, 7.841], [-15.498, -7.046, 7.841], [-11.909, -0.378, 8.609], [-7.161, -0.378, 8.609], [-2.414, -0.378, 8.609], [-17.855, -5.108, 8.609], [-13.107, -5.108, 8.609], [-11.986, -2.9, 8.888], [-7.238, -2.9, 8.888], [-6.039, 1.83, 8.888], [-17.932, -7.63, 8.888], [-16.733, -2.9, 8.888], [-10.793, -5.669, 9.843], [-9.595, -0.939, 9.843], [-4.847, -0.939, 9.843], [-3.648, 3.791, 9.843], [-15.541, -5.669, 9.843], [-14.312, -3.48, 10.164], [-9.564, -3.48, 10.164], [-8.366, 1.25, 10.164], [-3.618, 1.25, 10.164], [-15.511, -8.21, 10.164], [-11.952, -1.568, 11.084], [-7.203, -1.565, 11.08], [-6.008, 3.163, 11.082], [-17.896, -6.295, 11.079], [-13.148, -6.297, 11.082], [-11.909, -4.107, 11.407], [-10.707, 0.619, 11.399], [-5.961, 0.62, 11.399], [-1.214, 0.619, 11.395], [-16.652, -4.109, 11.401], [-14.282, -2.146, 12.376], [-9.538, -2.144, 12.365], [-4.79, -2.146, 12.376], [-3.592, 2.588, 12.363], [-15.478, -6.876, 12.369], [-14.37, -4.645, 12.629], [-9.622, -4.651, 12.626], [-8.425, 0.089, 12.634], [-3.672, 0.076, 12.63], [-19.118, -4.644, 12.626], [-11.987, -2.745, 13.445], [-7.236, -2.741, 13.409], [-6.044, 1.985, 13.41], [-17.929, -7.474, 13.403], [-13.176, -7.471, 13.416], [-10.755, -0.518, 13.969], [-5.998, -0.525, 13.979], [-1.256, -0.521, 13.991], [-16.702, -5.252, 13.965], [-11.942, -5.256, 13.994], [-14.31, -3.32, 14.795], [-9.573, -3.319, 14.76], [-8.365, 1.424, 14.818], [-3.61, 1.419, 14.75], [-15.513, -8.051, 14.793], [-13.168, -1.044, 15.152], [-8.431, -1.051, 15.068], [-3.701, -1.014, 15.195], [-19.116, -5.778, 15.094], [-14.393, -5.783, 15.08], [-11.867, -2.961, 15.853], [-7.181, -2.998, 15.787], [-5.891, 1.823, 15.777], [-17.855, -7.699, 15.779], [-16.648, -2.985, 15.796], [-13.202, 0.91, 17.88], [-13.931, -2.424, 17.962], [-16.498, -0.644, 17.612], [-16.547, -5.523, 17.388], [-20.142, -4.748, 17.747], [-20.095, -8.192, 17.87], [-23.856, -6.909, 18.232], [-23.153, -10.138, 17.431], [-10.202, -0.593, 17.455], [-8.118, -2.575, 20.764], [-11.642, -1.58, 20.783], [-15.047, -0.448, 20.954], [-14.954, -4.199, 20.904], [-18.255, -3.057, 20.523], [-18.2, -6.786, 20.746], [-21.686, -5.734, 20.92], [-21.635, -9.416, 20.931], [-25.081, -8.523, 20.936], [-13.424, 0.823, 23.839], [-13.302, -2.856, 23.839], [-16.728, -1.805, 23.839], [-16.605, -5.484, 23.839], [-20.031, -4.432, 23.839], [-19.908, -8.112, 23.839], [-23.335, -7.06, 23.839], [-23.212, -10.74, 23.839], [-9.998, -0.228, 23.839], [-8.224, -2.593, 26.816], [-11.65, -1.542, 26.816], [-15.076, -0.491, 26.816], [-14.953, -4.17, 26.816], [-18.38, -3.119, 26.816], [-18.257, -6.798, 26.816], [-21.683, -5.746, 26.816], [-21.56, -9.426, 26.816], [-24.986, -8.374, 26.816]]}, "structure_relaxed_by_DFT": {"cell_angstrom": [[-3.549, 4.73, 0.0], [-16.64, -9.46, 0.0], [0.0, 0.0, 32.316]], "elements": ["Si", "Si", "Si", "Si", "Si", "Si", "Si", "Si", "Si", "Si", "Ti", "Ti", "Ti", "Ti", "Ti", "Ti", "Ti", "Ti", "Ti", "Ti", "Si", "Si", "Si", "Si", "Si", "Si", "Si", "Si", "Si", "Si", "Si", "Si", "Si", "Si", "Si", "Si", "Si", "Si", "Si", "Si", "Ti", "Ti", "Ti", "Ti", "Ti", "Ti", "Ti", "Ti", "Ti", "Ti", "Si", "Si", "Si", "Si", "Si", "Si", "Si", "Si", "Si", "Si", "Si", "Si", "Si", "Si", "Si", "Si", "Si", "Si", "Si", "Si", "Ti", "Ti", "Ti", "Ti", "Ti", "Ti", "Ti", "Ti", "Ti", "Ti", "Si", "Si", "Si", "Si", "Si", "Si", "Si", "Si", "Si", "Si", "Na", "Na", "Na", "Na", "Na", "Na", "Na", "Na", "Na", "Na", "Na", "Na", "Na", "Na", "Na", "Na", "Na", "Na", "Na", "Na", "Na", "Na", "Na", "Na", "Na", "Na", "Na", "Na", "Na", "Na", "Na", "Na", "Na", "Na", "Na", "Na"], "positions_angstrom": [[-14.365, -2.09, 5.5], [-9.618, -2.09, 5.5], [-4.87, -2.09, 5.5], [-3.672, 2.64, 5.5], [-15.564, -6.82, 5.5], [-13.086, -4.016, 6.138], [-8.339, -4.016, 6.138], [-7.14, 0.714, 6.138], [-2.392, 0.714, 6.138], [-17.834, -4.016, 6.138], [-11.929, -1.746, 6.47], [-7.182, -1.746, 6.47], [-5.983, 2.984, 6.47], [-17.876, -6.477, 6.47], [-13.128, -6.477, 6.47], [-10.757, -4.522, 7.251], [-9.558, 0.208, 7.251], [-4.811, 0.208, 7.251], [-16.703, -9.253, 7.251], [-15.505, -4.522, 7.251], [-14.299, -2.315, 7.841], [-9.552, -2.315, 7.841], [-4.804, -2.315, 7.841], [-3.605, 2.415, 7.841], [-15.498, -7.046, 7.841], [-11.909, -0.378, 8.609], [-7.161, -0.378, 8.609], [-2.414, -0.378, 8.609], [-17.855, -5.108, 8.609], [-13.107, -5.108, 8.609], [-11.986, -2.9, 8.888], [-7.238, -2.9, 8.888], [-6.039, 1.83, 8.888], [-17.932, -7.63, 8.888], [-16.733, -2.9, 8.888], [-10.793, -5.669, 9.843], [-9.595, -0.939, 9.843], [-4.847, -0.939, 9.843], [-3.648, 3.791, 9.843], [-15.541, -5.669, 9.843], [-14.312, -3.48, 10.164], [-9.564, -3.48, 10.164], [-8.366, 1.25, 10.164], [-3.618, 1.25, 10.164], [-15.511, -8.21, 10.164], [-11.972, -1.564, 11.07], [-7.224, -1.561, 11.066], [-6.027, 3.166, 11.069], [-17.916, -6.292, 11.066], [-13.169, -6.293, 11.07], [-11.926, -4.104, 11.408], [-10.729, 0.624, 11.395], [-5.98, 0.623, 11.397], [-1.233, 0.622, 11.393], [-16.674, -4.106, 11.4], [-14.298, -2.137, 12.363], [-9.551, -2.132, 12.354], [-4.805, -2.137, 12.362], [-3.606, 2.598, 12.351], [-15.492, -6.869, 12.358], [-14.368, -4.651, 12.621], [-9.623, -4.661, 12.621], [-8.423, 0.085, 12.626], [-3.674, 0.066, 12.623], [-19.117, -4.655, 12.622], [-11.989, -2.732, 13.446], [-7.228, -2.731, 13.416], [-6.048, 1.996, 13.411], [-17.928, -7.468, 13.408], [-13.171, -7.461, 13.428], [-10.777, -0.519, 13.974], [-6.019, -0.521, 13.978], [-1.281, -0.527, 13.996], [-16.723, -5.252, 13.971], [-11.963, -5.254, 13.996], [-14.322, -3.333, 14.793], [-9.585, -3.322, 14.754], [-8.382, 1.415, 14.815], [-3.624, 1.416, 14.739], [-15.531, -8.061, 14.785], [-13.165, -1.052, 15.121], [-8.414, -1.059, 15.022], [-3.699, -1.02, 15.159], [-19.111, -5.786, 15.059], [-14.372, -5.804, 15.029], [-11.864, -2.996, 15.828], [-7.172, -3.016, 15.779], [-5.883, 1.804, 15.759], [-17.854, -7.725, 15.767], [-16.637, -3.008, 15.797], [-13.22, 0.858, 17.868], [-13.984, -2.481, 17.925], [-16.517, -0.667, 17.6], [-16.508, -5.569, 17.386], [-20.102, -4.732, 17.736], [-20.108, -8.175, 17.865], [-23.872, -6.926, 18.202], [-23.163, -10.143, 17.425], [-10.192, -0.65, 17.416], [-8.116, -2.576, 20.718], [-11.646, -1.584, 20.73], [-15.058, -0.461, 20.91], [-14.956, -4.209, 20.871], [-18.238, -3.054, 20.458], [-18.181, -6.775, 20.72], [-21.686, -5.733, 20.874], [-21.632, -9.42, 20.89], [-25.091, -8.532, 20.89], [-13.424, 0.823, 23.85], [-13.301, -2.856, 23.85], [-16.728, -1.805, 23.85], [-16.605, -5.484, 23.85], [-20.031, -4.433, 23.85], [-19.908, -8.112, 23.85], [-23.334, -7.061, 23.85], [-23.211, -10.74, 23.85], [-9.998, -0.228, 23.85], [-8.223, -2.594, 26.826], [-11.65, -1.542, 26.826], [-15.076, -0.491, 26.826], [-14.953, -4.17, 26.826], [-18.379, -3.119, 26.826], [-18.256, -6.798, 26.826], [-21.683, -5.747, 26.826], [-21.56, -9.426, 26.826], [-24.986, -8.375, 26.826]]}, "work_of_adhesion_is_capped": "The calculated work to part is larger than the metal's own work of cohesion, so the work of adhesion is the latter. The work to part is the interface's, and a margin of under about 0.1 J/m² doesn't settle which would break first.", "notes_on_the_results": {"warnings": ["The first layer's atoms have moved sideways against one another by 0.5 Å in rms, so that layer has turned or rearranged under the rest of the film, and the results are for that structure. In PET-MAD this placing takes 1.01 J/m² to part, against a median of 1.01 for all 16."]}, "run_times": ["search of a film's placings with PET-MAD (126 atoms): 89 s on 16 vCPUs (AMD EPYC).", "r²SCAN+rVV10 relaxation of a slab, 5 runs (36 to 126 atoms): 27 to 264 s each on 16 vCPUs (AMD EPYC)."]}